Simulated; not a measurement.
{"material": "amorphous SiO₂/largely crystalline HfO₂ with an oxide layer of 75% Zr and 25% Ta", "family": "dipole layers between amorphous silica and largely crystalline hafnia", "design": {"dopant": "Zr", "codopant": "Ta", "share": 25}, "added_cations_1e14_per_cm2": {"Ta": 1.81, "Zr": 5.44}, "method": "Learned potentials made this structure. NEP89 quenched the two films, and PET-MAD relaxed them, and then, with every mass set to 25 u, melted the middle of the stack at 5000 K, held it at 3200 K for 4.5 ps, cooled it to 1400 K in 9 ps and then to 100 K, and relaxed it. r²SCAN at 500 eV (PAW, Γ point, dipole correction) then relaxed it for up to 12 steps, towards 0.12 eV/Å. Atoms tagged 0 stayed where the potentials put them, and those tagged 2 moved as one body. The undoped stacks' and crystalline oxides' values were calculated beforehand in the DFT code, with the same PAW files. A threshold shift is the vacuum step of a blank, which is the same stack with a layer of HfO₂, less this stack's.", "check_against_measurements": "This method missed its check: for six elements, differences between mean shifts were 0.32 V off, where 0.25 was allowed and predicting no change gives 0.44. That supports a large change's direction, and not its size. The other quantities are unchecked. No measured shift was compared for Zr.", "limits": "There is no silicon channel, gate metal or fixed charge, and the layer was put at the interface by hand. The potentials have no explicit long-range electrostatics. PET-MAD's energies favour large dipoles more than r²SCAN's do, so it probably exaggerates differences between layers. The slab's free faces can set its gap. The melt's height is fixed by an assumed volume for each oxide, which the added thickness mostly repeats.", "note": "This is one small glass. Its step scatters from glass to glass by 0.6 to 1.2 V, depending on the layer, so only the mean of many is a prediction. A state's shares are as the DFT code divides it among the atoms, and another division would give other shares.", "zero_of_the_shifts": "The blank only adds HfO₂ to HfO₂, which should shift nothing, yet its vacuum step lies 0.26 ± 0.05 V from that of the stack with no layer, for an unknown cause. So the zero of these shifts is unsure by about that much, and those from the blank were mostly more negative than the measured ones. This layer's mean shift is negative from the blank and positive from the stack with no layer, so the calculation doesn't show which way it moves a threshold.", "threshold_shift_of_all_cells_V": {"mean": -0.126, "standard_error": 0.059, "cells": 127, "mean_from_the_stack_with_no_layer": 0.139}, "r2SCAN": {"vacuum_step_hafnia_less_silica_eV": -1.495, "slab_gap_eV": 3.857, "highest_filled_state_shares": {"O": 0.94, "Si": 0.0, "Hf": 0.04, "Ta": 0.0, "Zr": 0.01}, "lowest_empty_state_shares": {"O": 0.35, "Si": 0.01, "Hf": 0.04, "Ta": 0.36, "Zr": 0.24}, "threshold_shift_V": -0.296, "largest_force_left_eV_per_angstrom": 0.077, "dopants": {"Ta": {"effective_coordination_number": 5.28, "oxygen_bond_angstrom": 1.941, "share_of_its_oxygens_on_Si": 0.18, "share_of_its_oxygens_on_Hf": 0.64}, "Zr": {"effective_coordination_number": 5.23, "oxygen_bond_angstrom": 2.076, "share_of_its_oxygens_on_Si": 0.29, "share_of_its_oxygens_on_Hf": 0.5}}, "Si_O_Si_bridges": 43, "oxygens_on_one_Si": 10, "O_O_bonds": 0}, "structure_from_the_learned_potentials": {"cell_angstrom": [10.5, 10.5, 29.0], "elements": "O O Si O Si O Si O O O O Si O Si O O Si O O O O O O Si O O O O Si O O O Si Si Si O O Si O O Si O Si O O Si Si O O Si O Si Si O Si Si O O O O O O O O O O O Si O O Si Si Hf O O Hf O Hf Hf O O O O O O Hf O Hf O O O O O Hf Hf O Hf Hf O O Hf Hf O O Hf Hf Hf O O Hf O Hf O O O O O O Hf Hf O O O Hf O Hf O O O O O O O O O O O O Hf O O O Hf Hf Ta Zr O Zr O O O O O O O O O O Zr O Zr O O Zr O Zr Ta O O", "tags": "1110001100010010101011111100111101111010010011000101000010111001101101012222221122122222112122221221112112112121112222121212112111211111211211211111111111111111111111111", "positions_angstrom": [[6.824, 2.872, 10.228], [2.917, 5.749, 9.755], [7.926, 6.379, 10.841], [10.055, 2.446, 8.838], [4.059, 4.326, 5.888], [10.076, 6.903, 7.68], [2.111, 6.789, 10.67], [6.637, 0.545, 11.234], [9.13, 8.247, 5.801], [6.52, 6.773, 7.643], [8.006, 0.011, 5.733], [4.436, 8.69, 10.72], [5.602, 4.932, 5.822], [1.937, 6.441, 5.58], [1.172, 7.59, 9.619], [5.473, 0.71, 6.47], [5.318, 8.73, 13.733], [7.048, 4.171, 7.875], [6.928, 8.972, 14.089], [9.766, 10.467, 7.586], [9.008, 0.423, 10.089], [5.527, 8.068, 9.709], [3.648, 9.772, 9.774], [3.25, 0.78, 9.346], [4.764, 4.052, 9.44], [7.708, 7.294, 12.174], [3.003, 5.303, 5.042], [2.064, 6.485, 7.205], [8.24, 0.499, 11.498], [2.933, 5.722, 14.246], [2.021, 3.481, 9.149], [5.172, 9.021, 12.131], [3.913, 1.186, 6.314], [8.242, 8.357, 13.278], [6.365, 4.192, 9.398], [3.696, 2.907, 14.548], [1.219, 6.264, 11.869], [9.46, 9.825, 6.096], [6.666, 5.518, 10.271], [7.665, 1.368, 7.928], [1.809, 9.397, 5.837], [8.076, 7.528, 9.64], [6.841, 5.403, 6.819], [6.835, 9.361, 7.846], [9.418, 7.724, 14.175], [0.928, 2.498, 9.788], [6.793, 7.977, 8.702], [0.389, 10.054, 5.312], [3.007, 0.001, 5.605], [5.747, 1.889, 10.975], [3.948, 2.685, 5.596], [3.29, 4.443, 8.934], [1.074, 7.456, 8.04], [0.328, 6.162, 5.275], [9.141, 1.09, 8.602], [9.542, 6.713, 6.153], [9.571, 2.698, 14.592], [3.537, 4.511, 7.369], [4.45, 1.587, 10.08], [5.235, 2.54, 12.352], [8.942, 5.176, 11.271], [3.166, 1.264, 7.76], [1.465, 8.93, 7.4], [0.503, 2.986, 11.273], [1.744, 1.085, 9.897], [2.218, 7.992, 5.075], [8.596, 1.797, 12.423], [4.474, 5.785, 14.748], [8.254, 5.712, 6.04], [1.747, 8.446, 14.444], [6.946, 0.243, 6.976], [5.122, 3.135, 13.84], [9.846, 8.868, 23.521], [2.842, 2.37, 21.952], [8.091, 4.774, 23.947], [8.094, 0.96, 22.432], [9.84, 2.372, 21.949], [4.593, 0.96, 22.435], [4.537, 5.324, 18.4], [8.151, 1.272, 20.349], [2.842, 7.618, 21.935], [1.094, 10.012, 23.953], [2.614, 1.197, 18.241], [8.097, 10.016, 23.953], [9.844, 5.091, 22.133], [6.344, 8.869, 23.525], [6.342, 10.345, 22.143], [1.095, 6.206, 22.415], [4.701, 1.879, 16.86], [8.219, 6.502, 20.031], [4.59, 10.016, 23.958], [9.558, 9.258, 18.132], [9.849, 7.618, 21.933], [2.844, 3.624, 23.533], [6.343, 3.627, 23.529], [8.092, 2.33, 23.904], [2.818, 2.586, 19.823], [9.842, 3.625, 23.531], [9.845, 10.345, 22.137], [8.001, 3.805, 19.896], [4.713, 0.143, 18.373], [7.899, 5.286, 18.225], [4.595, 2.328, 23.909], [6.397, 9.461, 18.279], [6.276, 7.975, 19.766], [1.094, 0.959, 22.431], [9.801, 2.77, 19.823], [3.822, 9.48, 17.055], [1.094, 7.57, 23.891], [9.829, 7.864, 19.811], [1.094, 4.768, 23.949], [1.168, 5.212, 18.389], [9.793, 4.361, 18.255], [6.485, 1.477, 18.458], [6.344, 5.092, 22.127], [8.097, 7.576, 23.886], [6.339, 2.371, 21.948], [2.846, 5.089, 22.135], [2.805, 7.762, 19.873], [8.094, 6.209, 22.413], [6.238, 6.566, 18.333], [4.595, 4.773, 23.949], [8.06, 9.051, 20.128], [2.843, 8.867, 23.523], [1.078, 1.265, 20.3], [8.078, 0.059, 18.709], [1.089, 2.325, 23.906], [4.386, 9.068, 19.741], [2.044, 0.921, 15.548], [6.333, 2.402, 14.709], [6.346, 7.622, 21.934], [8.636, 6.292, 16.605], [1.116, 6.448, 20.321], [9.652, 10.019, 15.37], [5.394, 4.731, 13.869], [4.531, 3.879, 20.06], [4.597, 7.575, 23.886], [10.481, 6.931, 18.195], [6.242, 2.82, 19.957], [2.844, 10.343, 22.139], [1.128, 3.792, 19.895], [4.552, 1.278, 20.202], [4.594, 6.208, 22.414], [0.891, 0.036, 18.477], [2.678, 9.675, 15.559], [9.839, 4.52, 15.793], [4.295, 9.748, 14.458], [10.027, 8.007, 16.309], [4.57, 6.549, 20.268], [5.021, 7.25, 14.305], [6.158, 3.958, 18.097], [7.959, 3.815, 16.505], [9.823, 1.353, 18.359], [2.837, 6.513, 18.297], [3.269, 7.728, 11.269], [2.993, 3.867, 18.117], [1.099, 3.816, 16.508], [1.28, 9.186, 16.941], [8.676, 0.912, 14.603], [10.276, 4.972, 13.821], [2.8, 2.644, 16.295], [0.608, 6.313, 15.852], [8.702, 9.81, 12.547], [1.225, 6.571, 13.871], [4.572, 5.38, 16.316], [9.619, 3.684, 12.438], [6.566, 2.498, 16.64], [1.18, 9.064, 19.812], [7.722, 0.998, 16.448]]}, "structure_after_r2SCAN": {"cell_angstrom": [10.5, 10.5, 29.0], "elements": "O O Si O Si O Si O O O O Si O Si O O Si O O O O O O Si O O O O Si O O O Si Si Si O O Si O O Si O Si O O Si Si O O Si O Si Si O Si Si O O O O O O O O O O O Si O O Si Si Hf O O Hf O Hf Hf O O O O O O Hf O Hf O O O O O Hf Hf O Hf Hf O O Hf Hf O O Hf Hf Hf O O Hf O Hf O O O O O O Hf Hf O O O Hf O Hf O O O O O O O O O O O O Hf O O O Hf Hf Ta Zr O Zr O O O O O O O O O O Zr O Zr O O Zr O Zr Ta O O", "tags": "1110001100010010101011111100111101111010010011000101000010111001101101012222221122122222112122221221112112112121112222121212112111211111211211211111111111111111111111111", "positions_angstrom": [[6.842, 2.886, 10.189], [2.952, 5.745, 9.761], [7.871, 6.426, 10.84], [10.055, 2.446, 8.838], [4.059, 4.326, 5.888], [10.076, 6.903, 7.68], [2.126, 6.785, 10.655], [6.621, 0.629, 11.263], [9.13, 8.247, 5.801], [6.52, 6.773, 7.643], [8.006, 0.011, 5.733], [4.397, 8.704, 10.653], [5.602, 4.932, 5.822], [1.937, 6.441, 5.58], [1.196, 7.595, 9.61], [5.473, 0.71, 6.47], [5.258, 8.959, 13.619], [7.048, 4.171, 7.875], [6.871, 9.152, 13.992], [9.766, 10.467, 7.586], [9.0, 0.42, 10.069], [5.506, 8.064, 9.682], [3.574, 9.732, 9.688], [3.224, 0.762, 9.322], [4.764, 4.018, 9.431], [7.628, 7.353, 12.163], [3.003, 5.303, 5.042], [2.064, 6.485, 7.205], [8.224, 0.578, 11.455], [2.825, 5.974, 14.138], [2.009, 3.498, 9.124], [5.13, 9.166, 12.015], [3.913, 1.186, 6.314], [8.172, 8.477, 13.204], [6.362, 4.209, 9.386], [3.572, 3.196, 14.323], [1.183, 6.278, 11.822], [9.46, 9.825, 6.096], [6.628, 5.542, 10.263], [7.665, 1.368, 7.928], [1.809, 9.397, 5.837], [8.071, 7.555, 9.64], [6.841, 5.403, 6.819], [6.835, 9.361, 7.846], [9.39, 7.894, 14.078], [0.926, 2.518, 9.781], [6.793, 7.977, 8.702], [0.389, 10.054, 5.312], [3.007, 0.001, 5.605], [5.722, 1.939, 10.916], [3.948, 2.685, 5.596], [3.295, 4.438, 8.931], [1.074, 7.456, 8.04], [0.328, 6.162, 5.275], [9.141, 1.09, 8.602], [9.542, 6.713, 6.153], [9.487, 2.936, 14.47], [3.537, 4.511, 7.369], [4.461, 1.527, 10.027], [5.136, 2.697, 12.202], [8.914, 5.244, 11.233], [3.166, 1.264, 7.76], [1.465, 8.93, 7.4], [0.517, 3.04, 11.256], [1.738, 1.104, 9.904], [2.218, 7.992, 5.075], [8.609, 1.887, 12.352], [4.383, 6.028, 14.549], [8.254, 5.712, 6.04], [1.604, 8.684, 14.368], [6.946, 0.243, 6.976], [4.997, 3.417, 13.623], [9.756, 9.326, 23.284], [2.752, 2.828, 21.716], [8.001, 5.232, 23.711], [8.004, 1.418, 22.196], [9.75, 2.83, 21.713], [4.503, 1.418, 22.199], [4.447, 5.711, 18.18], [8.072, 1.706, 20.116], [2.752, 8.076, 21.699], [1.004, 10.47, 23.716], [2.519, 1.597, 18.015], [8.007, 10.474, 23.717], [9.754, 5.549, 21.896], [6.254, 9.327, 23.288], [6.252, 10.803, 21.907], [1.005, 6.664, 22.179], [4.611, 2.254, 16.674], [8.11, 6.942, 19.801], [4.5, 10.474, 23.722], [9.492, 9.672, 17.93], [9.759, 8.076, 21.696], [2.754, 4.082, 23.297], [6.253, 4.085, 23.292], [8.002, 2.788, 23.668], [2.722, 3.02, 19.586], [9.752, 4.083, 23.295], [9.755, 10.803, 21.901], [7.915, 4.231, 19.67], [4.627, 0.538, 18.166], [7.792, 5.692, 18.017], [4.505, 2.786, 23.672], [6.309, 9.86, 18.069], [6.185, 8.382, 19.531], [1.004, 1.417, 22.195], [9.72, 3.198, 19.581], [3.77, 9.858, 16.85], [1.004, 8.028, 23.655], [9.737, 8.309, 19.605], [1.004, 5.226, 23.713], [1.095, 5.636, 18.12], [9.716, 4.781, 18.031], [6.408, 1.866, 18.251], [6.254, 5.55, 21.891], [8.007, 8.034, 23.65], [6.249, 2.829, 21.712], [2.756, 5.547, 21.899], [2.71, 8.184, 19.634], [8.004, 6.667, 22.177], [6.137, 6.967, 18.102], [4.505, 5.231, 23.713], [7.969, 9.483, 19.916], [2.753, 9.325, 23.287], [0.975, 1.703, 20.057], [7.994, 0.466, 18.49], [0.999, 2.783, 23.669], [4.288, 9.495, 19.528], [1.968, 1.214, 15.317], [6.224, 2.794, 14.534], [6.256, 8.079, 21.698], [8.555, 6.656, 16.418], [1.049, 6.88, 20.086], [9.609, 10.248, 15.245], [5.239, 5.018, 13.565], [4.436, 4.311, 19.841], [4.507, 8.033, 23.65], [10.392, 7.346, 18.017], [6.151, 3.236, 19.725], [2.754, 10.801, 21.903], [1.045, 4.221, 19.649], [4.463, 1.718, 19.969], [4.504, 6.666, 22.178], [0.794, 0.449, 18.264], [2.593, 9.974, 15.377], [9.744, 4.77, 15.682], [4.22, 10.011, 14.269], [10.017, 8.309, 16.163], [4.476, 6.984, 20.034], [4.926, 7.506, 14.206], [6.059, 4.344, 17.888], [7.88, 4.142, 16.355], [9.725, 1.774, 18.118], [2.768, 6.928, 18.052], [3.272, 7.729, 11.271], [2.904, 4.274, 17.878], [0.974, 3.989, 16.335], [1.254, 9.532, 16.811], [8.628, 1.131, 14.484], [10.199, 5.204, 13.733], [2.704, 2.956, 16.089], [0.591, 6.506, 15.818], [8.683, 9.875, 12.456], [1.108, 6.789, 13.777], [4.546, 5.59, 16.094], [9.645, 3.798, 12.401], [6.462, 2.858, 16.442], [1.087, 9.498, 19.614], [7.594, 1.317, 16.238]]}, "run_times": ["melt and quench of 2 cells with the learned potential PET-MAD, 64 runs (169 atoms): 3,575 to 5,745 s each on 4 vCPUs (AMD EPYC).", "r²SCAN relaxation, 128 runs (169 atoms): 101 to 1,097 s each on 16 vCPUs (AMD EPYC, Intel Xeon).", "HSE06 single point, 4 runs (169 atoms): 649 to 826 s each on 16 vCPUs (AMD EPYC, Intel Xeon)."]}